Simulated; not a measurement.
{"formula": "CaLa2SnO6", "space_group": "R-3", "property": "large polarons", "method": {"name": "r²SCAN, by Fröhlich's model and Feynman's solution of it, from the band masses, the Born charges and the vibrations at Γ", "program": "dft", "known_error": "In our tests on six simple semiconductors and halides, the electrons' coupling lay within 20% of the value that follows from measurements in five (listed by Devreese, arXiv:cond-mat/0004497) and was half of it in CuCl (whose measured phonon we took from memory), and holes, edges of d or f bands and compounds of Pb, Bi or Po weren't tested."}, "notes": ["Spin–orbit coupling is left out. Where an edge is made of the levels of Sn, other than s levels, it can change that carrier's mass severalfold, and the other values change with the mass.", "Masses are in electron masses, at the polar phonons' energy from each band edge, and α is the Fröhlich coupling. The model leaves out short-range forces, which can trap a carrier whatever its α.", "Here k is in the reciprocal vectors of the cell that is given.", "The remaining notes are on the crystal's structure and ground state.", "The gap in r²SCAN is typically 20 to 30% too narrow, by our tests."], "values": {"electron_frohlich_coupling": 2.85, "electron_polaron_binding_meV": 163, "electron_polaron_mass_m_e": 1.4, "hole_frohlich_coupling": 4.03, "hole_polaron_binding_meV": 232, "hole_polaron_mass_m_e": 3.8, "mean_longitudinal_polar_phonon_meV": 55}, "structure": {"cell": {"a": 5.954, "c": 14.149}, "sites": [["Ca", "3a", 0, 0, 0], ["La", "6c", 0, 0, 0.2634], ["Sn", "3b", 0, 0, 0.5], ["O", "18f", 0.0324, 0.4108, 0.2522]], "relaxed_in": "r²SCAN", "starting_structure": "a calculated one from the Materials Project"}, "ground_state": {"method": "r²SCAN", "program": "dft", "energy_above_hull_meV_per_atom": 32, "magnetic_order": "none"}, "notes_on_the_results": {"notes": ["ε∞ is 4.15 and ε₀ is 28.4, and 1/ε∞ − 1/ε₀, as a mean over directions, is 0.204. The longitudinal polar modes that screen most lie between 21 and 80 meV. One mean stands for them only roughly.", "Electrons, at Γ: the conductivity mass is 0.75, and α uses ⟨√m⟩² = 0.74. Summed over the polar modes, α is 2.85, and with a mean phonon of 55 meV the length √(ħ/2mω) is 9.7 Å. The polaron is bound by 163 meV, and its mass is 1.4.", "Holes, at the zone-boundary point k = (0.5, 0, 0.5): the conductivity mass is 1.4, and α uses ⟨√m⟩² = 1.4. Summed over the polar modes, α is 4.03, and with a mean phonon of 54 meV the length √(ħ/2mω) is 7.0 Å. The polaron is bound by 232 meV, and its mass is 3.8.", "The remaining notes are on the crystal's structure and ground state.", "The crystal lies 32 meV per atom above another structure of this formula, one from our own calculations in space group P2_1/c."]}, "run_times": {"this_property": ["r²SCAN DFPT Γ-point phonons, permittivity and Born charges with their ground state (10 atoms, 4×4×4 k-mesh, further k-points of its own for the field's response): 16 s on 16 vCPUs (AMD EPYC).", "r²SCAN single point with band energies (10 atoms, 4×4×4 k-mesh, bands at 77 k-points): 11 s on 4 vCPUs (AMD EPYC).", "r²SCAN single point with band energies (10 atoms, 4×4×4 k-mesh, bands at 189 k-points): 7 s on 16 vCPUs (AMD EPYC).", "Together these used 6.9 vCPU-minutes."]}}